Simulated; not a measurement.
{"material": "bilayer YOCl", "family": "bilayers of layered halides, oxides and other crystals", "design": {"layer": "YOCl"}, "joint": "bilayer YOCl", "method": "Two layers in vacuum, at 0 K, with their atoms and lattice relaxed in r²SCAN+rVV10 (PAW, 500 eV, and 700 eV for the lattice). They are also pressed up to 1.2 Å closer and relaxed again, and the lower minimum is kept. Stiffnesses are those between the layers' centres of mass, with each plane of atoms free to move as a whole, and that for shear is the mean of two directions. The parted layers keep the joint's lattice. Where a crystal has two unlike gaps that alternate, only one is calculated. Band gaps are found on a k-mesh, where any spin–orbit shift is r²SCAN's, and any shift to HSE06 is interpolated from a mesh that may be coarser. Energies and forces have no spin–orbit coupling or dipole correction. No other stacking, magnetic order or charge-density wave is sought.", "check_against_measurements": {"summary": "The gap was compared with those of 43 bulk crystals (Crystallography Open Database), 36 of them with halogens outermost. On the 40 that gave a value it was 0.02 Å too wide on average, and 0.11 Å off in a change between two of them, against 1.0 Å for predicting none. Only three had gaps under 2 Å, which came out about 0.16 Å too narrow, and without them the error is 0.09 Å against 0.46. All but one had at most 8 atoms in a layer's cell, as only half of the list does. The comparison leaves out hydroxides, which are unchecked, and five layers with pnictogens outermost that had been compared earlier, one of which was 1.1 Å wider than its bulk crystal. The stiffnesses were compared with 13 crystals' each, nearly all from a bulk crystal's elastic constants or vibrations, which needn't be a bilayer's. A change in the shear stiffness was off by a factor of 2.3, against 2.7 for predicting none, and one in the normal stiffness by a factor of 2.6, which is no better than predicting none. Without that same pnictogen the factors are 1.5 and 1.9. The work of separation is unchecked.", "properties": {"gap between the layers": {"bar": "met", "least_change_taken_as_resolved": "0.35 Å"}}, "failed": {"normal stiffness": "an error in a change of 0.96 in the logarithm, against a bar of 0.25 and 0.88 for predicting no change"}}, "start": "The layers began as they lie in a library's structure of the crystal, in space group 166, which a learned potential had relaxed. Their gap began at 3.27 Å. Once relaxed, they were pressed 1.2 Å closer and relaxed again, which led to the same energy, within 0.002 J/m².", "spins": "The calculation has no spin polarisation, since parallel spins didn't lower the energy of one layer, as it began, by over 5 meV a cell.", "k_mesh": [16, 16], "values": {"normal_stiffness_GPa_per_nm": 42.3, "breathing_mode_per_cm": 25.2, "breathing_mode_share_of_rigid_motion": 1.0, "shear_stiffness_GPa_per_nm": 10.1, "shear_modes_per_cm": [12.3, 12.3], "gap_between_outermost_nuclei_angstrom": 3.002, "nearest_atoms": "Cl–Cl", "nearest_distance_angstrom": 3.71, "work_of_separation_J_per_m2": 0.205, "rigid_pull_angstrom_and_J_per_m2": [[-0.358, 0.0449], [-0.178, 0.009], [0.002, 0.0], [0.182, 0.0063], [0.362, 0.0205], [0.542, 0.038], [0.722, 0.056], [0.902, 0.0731], [1.082, 0.0885]], "one_layer_as_it_lies_in_the_joint": {"method": "HSE06 plus r²SCAN's spin–orbit shift", "band_gap_eV": 5.94}, "bilayer": {"method": "HSE06 plus r²SCAN's spin–orbit shift", "band_gap_eV": 5.9}}, "structure_before_relaxing": {"lattice_angstrom": [[3.8239, 0.0, 0.0], [-1.912, 3.3116, 0.0], [0.0, 0.0, 30.24]], "symbols": ["Y", "O", "Cl", "Y", "O", "Cl", "Y", "O", "Cl", "Y", "O", "Cl"], "positions_angstrom": [[0.0, 0.0, 8.911], [0.0, 0.0, 11.183], [1.912, 1.104, 7.183], [0.0, 2.208, 11.757], [0.0, 2.208, 9.485], [1.912, 1.104, 13.485], [1.912, 1.104, 18.483], [1.912, 1.104, 20.755], [0.0, 2.208, 16.755], [0.0, 0.0, 21.329], [0.0, 0.0, 19.057], [0.0, 2.208, 23.057]], "layer": [0, 0, 0, 0, 0, 0, 1, 1, 1, 1, 1, 1]}, "structure": {"lattice_angstrom": [[3.7813, 0.0, 0.0], [-1.8906, 3.2747, 0.0], [0.0, 0.0, 30.24]], "symbols": ["Y", "O", "Cl", "Y", "O", "Cl", "Y", "O", "Cl", "Y", "O", "Cl"], "positions_angstrom": [[0.0, 0.0, 9.037], [0.0, 0.0, 11.309], [1.891, 1.092, 7.306], [0.0, 2.183, 11.889], [0.0, 2.183, 9.618], [1.891, 1.092, 13.618], [1.891, 1.092, 18.349], [1.891, 1.092, 20.62], [0.0, 2.183, 16.62], [0.0, 0.0, 21.201], [0.0, 0.0, 18.929], [0.0, 2.183, 22.932]], "layer": [0, 0, 0, 0, 0, 0, 1, 1, 1, 1, 1, 1]}, "run_times": ["r²SCAN+rVV10 single points (6 atoms): 11 s on 4 vCPUs (Intel Xeon).", "r²SCAN+rVV10 single points (6 atoms): 13 s on 16 vCPUs (Intel Xeon).", "r²SCAN+rVV10 relaxation of the lattice in the DFT code, 2 runs (12 atoms): 43 to 60 s each on 16 vCPUs (AMD EPYC).", "r²SCAN+rVV10 relaxation (12 atoms): 6 s on 16 vCPUs (AMD EPYC).", "r²SCAN+rVV10 relaxation, 2 runs (6 atoms): 33 s each on 4 vCPUs (Intel Xeon).", "r²SCAN+rVV10 single points, 7 runs (12 atoms): 21 to 340 s each on 16 vCPUs (AMD EPYC, Intel Xeon).", "r²SCAN+rVV10 band edges, 4 runs (6 to 12 atoms): 3 to 7 s each on 16 vCPUs (AMD EPYC).", "r²SCAN spin–orbit band edges, 2 runs (6 to 12 atoms): 14 to 38 s each on 16 vCPUs (AMD EPYC).", "HSE06 band edges, 2 runs (6 to 12 atoms): 15 to 21 s each on 16 vCPUs (AMD EPYC)."]}